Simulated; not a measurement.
{"formula": "Cr6O11", "space_group": "P-1", "property": "magnetic ground state among collinear orders", "method": {"name": "r²SCAN+U (U = 1 eV on Cr)", "program": "dft", "known_error": "On oxides and halides with a U in our tests, it told rightly whether a magnet has a net moment or is an antiferromagnet in 158 of 184, missed measured ordered moments by 0.3 μB on average, and gave an order to 10 of 11 that really have none. Its competing phases and elements may have used any of our builds. Put on one zero, their energies agreed within 0.13 meV per atom in nine of ten, but about one magnetic run in fifty ended in another state."}, "notes": ["The moments are spins alone, and a site's is that within a sphere whose radius is about 0.4 of its atom's shortest bond.", "A label such as Cr1 counts that element's sites, in the structure's order.", "The polarisation is averaged over about 0.1 eV."], "caution": "Some of these results are doubtful; see the notes after them.", "structure": {"cell": {"a": 5.344, "b": 6.94, "c": 9.399, "alpha": 89.67, "beta": 81.16, "gamma": 72.28}, "sites": [["Cr", "2i", 0.1719, 0.3081, 0.0612], ["Cr", "2i", 0.1807, 0.8086, 0.0595], ["Cr", "2i", 0.229, 0.3598, 0.4138], ["Cr", "2i", 0.2316, 0.8604, 0.4126], ["Cr", "2i", 0.3088, 0.4309, 0.759], ["Cr", "2i", 0.3136, 0.9237, 0.7609], ["O", "2i", 0.0134, 0.0925, 0.1118], ["O", "2i", 0.054, 0.4241, 0.2489], ["O", "2i", 0.0998, 0.6397, 0.4736], ["O", "2i", 0.1239, 0.9836, 0.6042], ["O", "2i", 0.1802, 0.2073, 0.8529], ["O", "2i", 0.2152, 0.5449, 0.9644], ["O", "2i", 0.3418, 0.7377, 0.2206], ["O", "2i", 0.3599, 0.0794, 0.3512], ["O", "2i", 0.4084, 0.3006, 0.5754], ["O", "2i", 0.4393, 0.6432, 0.6988], ["O", "2i", 0.4744, 0.8346, 0.9311]], "relaxed_in": "r²SCAN+U (U = 1 eV on Cr)", "starting_structure": "a calculated one from the Materials Project"}, "values": {"magnetic_order": "ferromagnetic", "kind_of_order_is_decided_in_this_method": true, "net_moment_μB_per_formula_unit": 14.0, "magnetisation_T": 1.0, "site_moments_μB": {"Cr1": 2.17, "Cr2": 2.12, "Cr3": 1.96, "Cr4": 2.01, "Cr5": 2.03, "Cr6": 2.12, "O2": -0.15, "O3": -0.15, "O4": -0.16, "O5": -0.04, "O7": -0.14, "O8": -0.14, "O9": -0.15, "O10": -0.17, "O11": -0.17}, "spin_polarisation_at_fermi_level_percent": 100, "whole_band_gap_of_the_insulating_spin_eV": 3.57, "list_of_orders": [{"order": "parallel spins", "energy_meV_per_magnetic_atom": 0}, {"order": "spins opposed in all of the Cr1–Cr2 pairs at 2.66 Å, none of the Cr3–Cr3 pairs at 2.89 Å, none of the Cr4–Cr4 pairs at 2.91 Å, none of the Cr2–Cr6 pairs at 2.99 Å, none of the Cr2–Cr5 pairs at 3.43 Å, none of the Cr3–Cr4 pairs at 3.47 Å and none of the Cr4–Cr6 pairs at 3.49 Å", "energy_meV_per_magnetic_atom": 25}, {"order": "spins opposed in none of the Cr1–Cr2 pairs at 2.66 Å, none of the Cr3–Cr3 pairs at 2.89 Å, none of the Cr4–Cr4 pairs at 2.91 Å, all of the Cr2–Cr6 pairs at 2.99 Å, all of the Cr2–Cr5 pairs at 3.43 Å, none of the Cr3–Cr4 pairs at 3.47 Å and none of the Cr4–Cr6 pairs at 3.49 Å", "energy_meV_per_magnetic_atom": 37}]}, "ground_state": {"method": "r²SCAN+U", "program": "dft", "energy_above_hull_meV_per_atom": 12}, "notes_on_the_results": {"notes": ["By their coarse meshes of k-points, the list's energies can be several meV off.", "Learned potentials relaxed some other structures of this formula and put them higher, and DFT didn't calculate them, so one may still be lower.", "This is the lowest state found from 54 collinear starts. The list's distances and energies, per Cr, are from rougher runs with fewer k-points, on the structure relaxed from parallel spins. With the two compared states relaxed and with the full k-points, the best other state lies 21 meV per Cr higher. The list leaves out further states, from +39 up.", "The electrons with a U may settle in several states, and this is the lowest that a search found in this cell.", "It is a half-metal, with its gap in the minority spin.", "The crystal comes out as a metal with its U, which suits insulators: a U favours moments, and an order of charges or orbitals that would open a gap can be missed."]}}